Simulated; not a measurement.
{"material": "amorphous SiO₂/largely crystalline HfO₂ with an oxide layer of 50% La and 50% Sc", "family": "dipole layers between amorphous silica and largely crystalline hafnia", "design": {"dopant": "La", "codopant": "Sc", "share": 50}, "added_cations_1e14_per_cm2": {"La": 3.63, "Sc": 3.63}, "method": "Learned potentials made this structure. NEP89 quenched the two films, and PET-MAD relaxed them, and then, with every mass set to 25 u, melted the middle of the stack at 5000 K, held it at 3200 K for 4.5 ps, cooled it to 1400 K in 9 ps and then to 100 K, and relaxed it. r²SCAN at 500 eV (PAW, Γ point, dipole correction) then relaxed it for up to 12 steps, towards 0.12 eV/Å. Atoms tagged 0 stayed where the potentials put them, and those tagged 2 moved as one body. The undoped stacks' and crystalline oxides' values were calculated beforehand in the DFT code, with the same PAW files. A threshold shift is the vacuum step of a blank, which is the same stack with a layer of HfO₂, less this stack's.", "check_against_measurements": "This method missed its check: for six elements, differences between mean shifts were 0.32 V off, where 0.25 was allowed and predicting no change gives 0.44. That supports a large change's direction, and not its size. The other quantities are unchecked. Measured with Sc alone, in other stacks: −0.05 V for a whole film of its oxide, with fixed charge taken out (Adachi et al., ECS Transactions 11(4), 157, 2007).", "limits": "There is no silicon channel, gate metal or fixed charge, and the layer was put at the interface by hand. The potentials have no explicit long-range electrostatics. PET-MAD's energies favour large dipoles more than r²SCAN's do, so it probably exaggerates differences between layers. The slab's free faces can set its gap. The melt's height is fixed by an assumed volume for each oxide, which the added thickness mostly repeats.", "note": "This is one small glass. Its step scatters from glass to glass by 0.6 to 1.2 V, depending on the layer, so only the mean of many is a prediction. A state's shares are as the DFT code divides it among the atoms, and another division would give other shares.", "zero_of_the_shifts": "The blank only adds HfO₂ to HfO₂, which should shift nothing, yet its vacuum step lies 0.26 ± 0.05 V from that of the stack with no layer, for an unknown cause. So the zero of these shifts is unsure by about that much, and those from the blank were mostly more negative than the measured ones.", "threshold_shift_of_all_cells_V": {"mean": -0.437, "standard_error": 0.065, "cells": 128, "mean_from_the_stack_with_no_layer": -0.172}, "r2SCAN": {"vacuum_step_hafnia_less_silica_eV": -1.312, "slab_gap_eV": 3.169, "highest_filled_state_shares": {"O": 0.94, "Si": 0.05, "Hf": 0.0, "Sc": 0.0, "La": 0.01}, "lowest_empty_state_shares": {"O": 0.33, "Si": 0.0, "Hf": 0.16, "Sc": 0.43, "La": 0.08}, "threshold_shift_V": -0.479, "largest_force_left_eV_per_angstrom": 0.099, "dopants": {"La": {"effective_coordination_number": 5.48, "oxygen_bond_angstrom": 2.442, "share_of_its_oxygens_on_Si": 0.82, "share_of_its_oxygens_on_Hf": 0.23}, "Sc": {"effective_coordination_number": 4.79, "oxygen_bond_angstrom": 2.066, "share_of_its_oxygens_on_Si": 0.56, "share_of_its_oxygens_on_Hf": 0.44}}, "Si_O_Si_bridges": 38, "oxygens_on_one_Si": 20, "O_O_bonds": 0}, "structure_from_the_learned_potentials": {"cell_angstrom": [10.5, 10.5, 28.0], "elements": "O O Si O Si O Si O O O O Si O Si O O Si O O O O O O Si O O O O Si O O O Si Si Si O O Si O O Si O Si O O Si Si O O Si O Si Si O Si Si O O O O O O O O O O O Si O O Si Si Hf O O Hf O Hf Hf O O O O O O Hf O Hf O O O O O Hf Hf O Hf Hf O O Hf Hf O O Hf Hf Hf O O Hf O Hf O O O O O O Hf Hf O O O Hf O Hf O O O O O O O O O O O O Hf O O O Hf Hf O O O O Sc O O La Sc Sc La O O La O La O O Sc O", "tags": "11100011000100101010111111001111011110100100110001010000101110011011010122222211221222221121222212211121121121211122221212121121112111112112112111111111111111111111", "positions_angstrom": [[7.009, 3.657, 10.411], [0.834, 10.325, 15.564], [1.181, 5.866, 10.456], [10.055, 2.446, 8.853], [4.059, 4.326, 5.903], [10.076, 6.903, 7.695], [0.483, 8.0, 12.537], [6.07, 5.533, 12.234], [9.13, 8.247, 5.816], [6.52, 6.773, 7.658], [8.006, 0.011, 5.748], [6.316, 8.95, 11.498], [5.602, 4.932, 5.837], [1.937, 6.441, 5.595], [1.07, 7.24, 9.622], [5.473, 0.71, 6.486], [6.424, 2.367, 15.906], [7.048, 4.171, 7.89], [4.317, 5.373, 15.511], [9.766, 10.467, 7.601], [9.029, 0.253, 10.012], [6.026, 8.01, 10.17], [3.594, 8.952, 11.19], [3.458, 1.995, 9.167], [4.983, 2.568, 8.985], [10.279, 8.717, 11.257], [3.003, 5.303, 5.057], [2.064, 6.485, 7.22], [0.441, 2.061, 12.926], [7.838, 2.047, 15.201], [2.653, 5.324, 10.021], [9.906, 7.556, 13.69], [3.913, 1.186, 6.33], [8.951, 9.195, 10.508], [6.045, 3.794, 9.134], [7.757, 3.548, 12.818], [0.979, 6.459, 11.976], [9.46, 9.825, 6.111], [5.06, 5.04, 9.447], [7.665, 1.368, 7.943], [1.809, 9.397, 5.853], [8.345, 8.141, 9.414], [6.841, 5.403, 6.835], [6.835, 9.361, 7.862], [7.875, 9.309, 11.743], [0.635, 3.012, 9.939], [6.793, 7.977, 8.717], [0.389, 10.054, 5.327], [3.007, 0.001, 5.62], [2.966, 5.52, 14.532], [3.948, 2.685, 5.611], [3.704, 5.616, 8.662], [1.074, 7.456, 8.056], [0.328, 6.162, 5.29], [9.141, 1.09, 8.617], [9.542, 6.713, 6.168], [3.423, 1.028, 10.442], [3.537, 4.511, 7.384], [5.78, 8.25, 12.815], [5.366, 2.846, 12.196], [0.213, 4.584, 10.246], [3.166, 1.264, 7.775], [1.465, 8.93, 7.416], [0.562, 2.187, 11.308], [3.924, 7.16, 8.769], [2.218, 7.992, 5.091], [9.672, 1.055, 13.233], [6.467, 4.034, 11.932], [8.254, 5.712, 6.055], [2.138, 2.931, 9.36], [6.946, 0.243, 6.992], [4.051, 10.434, 11.446], [9.749, 8.694, 22.505], [2.746, 2.197, 20.937], [7.994, 4.601, 22.932], [7.998, 0.786, 21.417], [9.744, 2.199, 20.934], [4.496, 0.786, 21.42], [4.407, 5.106, 17.529], [7.907, 1.038, 19.232], [2.746, 7.444, 20.92], [0.997, 9.838, 22.937], [9.738, 9.087, 17.345], [8.001, 9.843, 22.938], [9.748, 4.917, 21.118], [6.248, 8.695, 22.509], [6.246, 10.171, 21.128], [0.999, 6.032, 21.4], [2.625, 9.085, 17.351], [7.944, 3.621, 18.865], [4.494, 9.842, 22.943], [9.731, 4.019, 17.08], [9.752, 7.445, 20.918], [2.748, 3.45, 22.518], [6.247, 3.453, 22.513], [7.995, 2.157, 22.889], [2.751, 2.468, 18.766], [9.746, 3.451, 22.516], [9.749, 10.171, 21.122], [6.156, 6.333, 17.307], [4.359, 10.201, 17.417], [8.073, 5.224, 17.355], [4.499, 2.155, 22.894], [4.6, 3.591, 18.926], [6.193, 7.694, 18.828], [0.998, 0.786, 21.416], [9.732, 2.583, 18.747], [0.962, 8.864, 19.165], [0.997, 7.396, 22.876], [9.804, 7.69, 18.874], [0.998, 4.595, 22.934], [1.089, 5.096, 17.354], [3.962, 0.474, 12.969], [2.794, 6.38, 17.426], [6.247, 4.918, 21.112], [8.0, 7.402, 22.871], [6.243, 2.197, 20.933], [2.749, 4.915, 21.12], [2.705, 7.724, 18.873], [7.998, 6.035, 21.398], [9.657, 1.148, 17.286], [4.499, 4.599, 22.934], [8.07, 6.278, 19.131], [2.747, 8.693, 22.508], [1.508, 5.465, 15.306], [7.955, 10.193, 17.627], [0.993, 2.152, 22.89], [4.518, 6.308, 19.293], [6.225, 1.216, 17.125], [4.236, 9.662, 15.441], [6.249, 7.448, 20.919], [3.087, 4.374, 13.383], [0.968, 3.606, 18.897], [9.877, 6.565, 17.151], [8.294, 9.772, 15.444], [6.391, 3.732, 16.828], [4.501, 7.402, 22.871], [6.249, 9.086, 17.221], [6.25, 2.442, 18.883], [2.747, 10.17, 21.124], [0.978, 1.117, 19.244], [4.564, 1.052, 19.217], [4.498, 6.034, 21.399], [1.029, 10.306, 17.636], [2.764, 3.848, 17.233], [5.73, 10.457, 11.221], [1.597, 8.92, 13.156], [0.074, 3.46, 13.613], [9.602, 0.782, 15.226], [2.754, 1.084, 17.306], [4.483, 8.827, 18.975], [4.152, 6.766, 11.498], [3.797, 2.548, 13.453], [2.507, 10.16, 14.321], [9.294, 5.145, 13.639], [7.966, 8.802, 19.082], [0.952, 6.289, 19.212], [7.15, 1.295, 12.974], [5.27, 2.204, 14.818], [5.393, 7.607, 15.023], [3.425, 6.941, 13.845], [1.838, 1.574, 13.606], [9.293, 7.937, 15.57], [8.076, 6.272, 15.425]]}, "structure_after_r2SCAN": {"cell_angstrom": [10.5, 10.5, 28.0], "elements": "O O Si O Si O Si O O O O Si O Si O O Si O O O O O O Si O O O O Si O O O Si Si Si O O Si O O Si O Si O O Si Si O O Si O Si Si O Si Si O O O O O O O O O O O Si O O Si Si Hf O O Hf O Hf Hf O O O O O O Hf O Hf O O O O O Hf Hf O Hf Hf O O Hf Hf O O Hf Hf Hf O O Hf O Hf O O O O O O Hf Hf O O O Hf O Hf O O O O O O O O O O O O Hf O O O Hf Hf O O O O Sc O O La Sc Sc La O O La O La O O Sc O", "tags": "11100011000100101010111111001111011110100100110001010000101110011011010122222211221222221121222212211121121121211122221212121121112111112112112111111111111111111111", "positions_angstrom": [[6.982, 3.629, 10.418], [0.786, 10.111, 15.59], [1.186, 5.846, 10.432], [10.055, 2.446, 8.853], [4.059, 4.326, 5.903], [10.076, 6.903, 7.695], [0.467, 7.926, 12.537], [6.024, 5.438, 12.278], [9.13, 8.247, 5.816], [6.52, 6.773, 7.658], [8.006, 0.011, 5.748], [6.291, 8.886, 11.502], [5.602, 4.932, 5.837], [1.937, 6.441, 5.595], [1.07, 7.229, 9.619], [5.473, 0.71, 6.486], [6.373, 2.16, 15.923], [7.048, 4.171, 7.89], [4.263, 5.196, 15.533], [9.766, 10.467, 7.601], [9.033, 0.235, 10.01], [6.024, 7.964, 10.17], [3.586, 8.879, 11.179], [3.455, 1.968, 9.181], [4.972, 2.557, 8.995], [10.241, 8.658, 11.277], [3.003, 5.303, 5.057], [2.064, 6.485, 7.22], [0.393, 1.982, 12.964], [7.778, 1.815, 15.206], [2.653, 5.304, 9.99], [9.896, 7.45, 13.683], [3.913, 1.186, 6.33], [8.936, 9.179, 10.516], [6.036, 3.785, 9.129], [7.706, 3.445, 12.821], [1.009, 6.42, 11.957], [9.46, 9.825, 6.111], [5.06, 5.035, 9.442], [7.665, 1.368, 7.943], [1.809, 9.397, 5.853], [8.341, 8.136, 9.412], [6.841, 5.403, 6.835], [6.835, 9.361, 7.862], [7.846, 9.288, 11.741], [0.626, 2.989, 9.962], [6.793, 7.977, 8.717], [0.389, 10.054, 5.327], [3.007, 0.001, 5.62], [2.92, 5.376, 14.554], [3.948, 2.685, 5.611], [3.711, 5.617, 8.654], [1.074, 7.456, 8.056], [0.328, 6.162, 5.29], [9.141, 1.09, 8.617], [9.542, 6.713, 6.168], [3.417, 0.972, 10.435], [3.537, 4.511, 7.384], [5.78, 8.175, 12.825], [5.324, 2.752, 12.196], [0.212, 4.57, 10.228], [3.166, 1.264, 7.775], [1.465, 8.93, 7.416], [0.521, 2.188, 11.348], [3.926, 7.158, 8.748], [2.218, 7.992, 5.091], [9.643, 0.938, 13.239], [6.416, 3.942, 11.943], [8.254, 5.712, 6.055], [2.136, 2.895, 9.403], [6.946, 0.243, 6.992], [4.02, 10.366, 11.44], [9.703, 8.456, 22.53], [2.699, 1.958, 20.961], [7.948, 4.362, 22.956], [7.952, 0.548, 21.441], [9.697, 1.96, 20.958], [4.45, 0.548, 21.444], [4.365, 4.885, 17.548], [7.862, 0.803, 19.25], [2.7, 7.206, 20.945], [0.951, 9.6, 22.962], [9.703, 8.874, 17.392], [7.954, 9.604, 22.962], [9.701, 4.679, 21.142], [6.202, 8.457, 22.534], [6.2, 9.933, 21.152], [0.953, 5.794, 21.424], [2.575, 8.86, 17.387], [7.896, 3.399, 18.899], [4.448, 9.604, 22.967], [9.686, 3.799, 17.126], [9.706, 7.206, 20.942], [2.702, 3.212, 22.543], [6.2, 3.215, 22.538], [7.949, 1.918, 22.914], [2.714, 2.243, 18.783], [9.699, 3.213, 22.54], [9.702, 9.933, 21.146], [6.118, 6.117, 17.324], [4.306, 9.977, 17.449], [8.04, 5.017, 17.376], [4.452, 1.916, 22.918], [4.566, 3.359, 18.934], [6.149, 7.468, 18.85], [0.951, 0.547, 21.44], [9.69, 2.364, 18.77], [0.916, 8.639, 19.204], [0.951, 7.158, 22.9], [9.763, 7.464, 18.905], [0.951, 4.356, 22.958], [1.048, 4.877, 17.378], [3.91, 0.377, 12.968], [2.755, 6.153, 17.475], [6.201, 4.68, 21.136], [7.954, 7.164, 22.896], [6.196, 1.959, 20.958], [2.703, 4.677, 21.144], [2.66, 7.501, 18.906], [7.952, 5.797, 21.422], [9.611, 0.94, 17.299], [4.452, 4.361, 22.958], [8.029, 6.047, 19.157], [2.701, 8.455, 22.532], [1.482, 5.327, 15.351], [7.91, 9.966, 17.64], [0.947, 1.913, 22.915], [4.484, 6.072, 19.322], [6.181, 1.01, 17.135], [4.186, 9.478, 15.469], [6.203, 7.21, 20.944], [3.009, 4.244, 13.392], [0.933, 3.376, 18.918], [9.844, 6.348, 17.18], [8.283, 9.554, 15.476], [6.376, 3.527, 16.835], [4.455, 7.163, 22.896], [6.196, 8.868, 17.246], [6.218, 2.217, 18.91], [2.701, 9.931, 21.149], [0.931, 0.889, 19.269], [4.522, 0.819, 19.239], [4.452, 5.796, 21.423], [0.98, 10.079, 17.668], [2.725, 3.624, 17.252], [5.696, 10.392, 11.234], [1.59, 8.838, 13.144], [-0.001, 3.346, 13.707], [9.569, 0.596, 15.238], [2.708, 0.867, 17.321], [4.439, 8.594, 19.001], [4.121, 6.696, 11.524], [3.759, 2.433, 13.462], [2.477, 10.048, 14.351], [9.238, 5.049, 13.591], [7.921, 8.572, 19.095], [0.906, 6.057, 19.246], [7.124, 1.192, 12.972], [5.207, 2.045, 14.844], [5.383, 7.426, 15.038], [3.396, 6.802, 13.88], [1.781, 1.468, 13.642], [9.309, 7.763, 15.6], [8.063, 6.115, 15.431]]}, "run_times": ["melt and quench of 2 cells with the learned potential PET-MAD, 64 runs (164 atoms): 2,180 to 5,998 s each on 4 vCPUs (AMD EPYC, Intel Xeon).", "r²SCAN relaxation, 128 runs (164 atoms): 141 to 934 s each on 16 vCPUs (AMD EPYC, Intel Xeon).", "HSE06 single point, 4 runs (164 atoms): 595 to 769 s each on 16 vCPUs (AMD EPYC, Intel Xeon)."]}